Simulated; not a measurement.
{"formula": "CuNi5Te8", "space_group": "F-43m", "property": "optical response and colour of a metal", "method": {"name": "r²SCAN", "program": "dft", "known_error": "In our tests on 21 metals, its reflectance near 633 nm missed the measured one by 4 percentage points in the median, but by 19 to 28 in copper, TiN and AuAl₂, and in an earlier test by 38 in VN."}, "notes": ["The spectrum is that of independent particles, without local fields or spin–orbit coupling. The free electrons' damping isn't calculated, but taken as 0.1 eV. The transitions between bands are smeared by 0.1 eV, and their lifetimes, which would smooth peaks and dips, are left out.", "A reflectance is a flat surface's at normal incidence, and the colour is that of its mirror reflection in daylight. They and ε are means over polarisations. The film is free-standing and has that mean ε, and the sunlight is AM1.5G. The sphere is far smaller than the wavelength, and a value for a range is a mean over photon energy.", "The lowest plasmon is taken as the first energy at which ε₁ rises through zero with an ε₂ under 2, or under 5 if that zero is sharp. The strongest peak of energy loss can lie far higher. Over 8 eV ε₁ often grazes zero, so the plasmon can be many eV wide, and another zero could have counted. Its energy hasn't been tested against measurement."], "values": {"unscreened_plasma_energy_of_free_electrons_eV": 3.49, "lowest_plasmon_eV": 17.64, "interband_onset_eV": null, "reflectance_percent": {"450 nm": 49, "550 nm": 56, "633 nm": 56, "650 nm": 56}, "permittivity_at_633_nm": {"ε1": -4.5, "ε2": 15}, "interband_ε2": {"0.5 eV": 111, "0.75 eV": 45, "1 eV": 23, "1.25 eV": 30, "1.5 eV": 19, "2 eV": 15, "3 eV": 8.1, "5 eV": 7.3}, "plasmonic_quality_−ε1/ε2_at_633_nm": 0.3, "colour_CIELAB": {"L*": 79, "a*": 0, "b*": 5, "C*": 5}, "sunlight_absorbed_by_an_opaque_piece_percent": 39, "daylight_through_a_10_nm_film_percent": 33, "absorption_of_a_small_sphere_in_water_um2_per_um3": {"400 to 700 nm": 25, "700 to 1350 nm": 6.2}, "mean_interband_ε2_from_800_to_2500_nm": 39}, "structure": {"cell": {"a": 10.732}, "sites": [["Cu", "4a", 0, 0, 0], ["Ni", "4c", 0.25, 0.25, 0.25], ["Ni", "16e", 0.625, 0.625, 0.625], ["Te", "16e", 0.3836, 0.3836, 0.3836], ["Te", "16e", 0.8644, 0.8644, 0.8644]], "relaxed_in": "r²SCAN", "starting_structure": "a calculated one from the Alexandria database"}, "ground_state": {"method": "r²SCAN", "program": "dft", "energy_above_hull_meV_per_atom": 6, "magnetic_order": "none"}, "notes_on_the_results": {"notes": ["The mean ε₁ first rises through zero at 3.66 eV, but with an ε₂ of 6.0 that is too damped to count as a plasmon. The lowest zero that is sharp, or has little loss, is the plasmon at 17.64 eV.", "Up to 8 eV, the mean ε₂ of the transitions between bands has a local peak of 7.3 at 5.0 eV. It is already over 1 at 0.3 eV, the lowest energy that is looked at, so no onset is given. A clear window, in which it stays under 1 just above the plasmon, is looked for only where the plasmon lies under 5 eV.", "Between 0.5 and 5 eV, a small sphere of it in water absorbs with its most prominent peak at 3.80 eV, where its cross-section for each volume is 52 μm² per μm³ and ε is 0.05 + 5.6i. The sphere's plasmon needs ε₁ near −3.5 and a small ε₂."]}, "run_times": {"this_property": ["r²SCAN single point with independent-particle optics (14 atoms, 6×6×6 k-mesh, 233 bands, k·p interpolation between the k-points): 2.2 min on 4 vCPUs (AMD EPYC)."]}}